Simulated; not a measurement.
{"subject": "Segregation of S in place of Mo to the coincidence interface of tetragonal MoSi2(110) with β-Si3N4(0001)", "series": ["Guests in place of Mo at the coincidence interface of tetragonal MoSi2(110) with β-Si3N4(0001), in which the guest changes", "S in place of Mo at the interfaces of MoSi2 (C11b), in which the other material or the faces that meet changes"], "method": "Plane-wave PAW r²SCAN, at a cutoff of 510 eV, with no spin–orbit coupling, zero-point energy or entropy. The periodic cell has 110 sites and one guest for every 0.53 nm² of the interface, 7.8 Å from its images. Its size is fixed, and its second interface, whose atoms are held, is 13.6 Å away across the MoSi2. The learned potential PET-MAD proposed forms at the interface from 36 starts. r²SCAN relaxed 3 of those forms, mostly the likeliest to be lowest. The perfect crystal, in a cell of 81 sites, was searched likewise. Throughout, the perfect crystal included, the guest replaces one Mo atom. It may prefer another sort of site, which isn't compared here. A guest beside a vacancy wasn't tried, and a large one may lie lower there. Nor was it tried on the sites of the Si3N4 or inside that, where it may lie lower. Relaxations ran to 0.015 eV/Å, looser than the program's default, on 6 k-points with a Gaussian smearing of 0.25 eV. Each energy is a single point on 42 k-points, at a smearing of 0.15 eV, with a search for lower electronic states, extrapolated to no smearing. In those the program solves a few k-points and interpolates to the rest, which isn't its default, and the search's trials take a coarser mesh. The other cells' meshes are about as dense. The other methods are such single points on r²SCAN's lowest structures, scaled to their own volume of MoSi2: PBEsol (480 eV, lengths × 0.9978) and RPBE (480 eV, lengths × 1.0101). Neighbours are an element's atoms up to 1.25 times as far as its nearest. A segregation energy is a form's energy less that of the guest's lowest form in the perfect crystal, so a negative one means that the interface binds it. The perfect crystal's lowest form was also relaxed in r²SCAN in a cell of 432 sites. That changes its lowest energy by +0.00 eV in r²SCAN, +0.01 eV in PBEsol and +0.01 eV in RPBE, and the segregation energies count from there. Whether the guest would dissolve or precipitate isn't tested.", "known_errors": "In our tests on 6 cases at interfaces, twice the area moved the lowest segregation energy by 0.04 eV on average (8% of the mean size, and at most 0.11 eV), and the change in the work of separation by 0.07 eV on average (8% of the mean size, and at most 0.18 eV). Harder searches on other potentials found a form over 0.05 eV lower, in the bulk or at the interface, in none of 20 random cases, and on the faces in 4 of 20. None of those tests had a compound wire or SiO2. In MoSi2 and WSi2 a defect's energy can converge slowly with the cell's size. So a weak binding's sign may differ at a lower coverage. ", "lab_check": "Too few measurements could be compared to pass or fail our segregation energies at interfaces. Against the only one, a loosely measured enthalpy at Al's interface with Al₂O₃, r²SCAN bound the guest too weakly, by 57% of the measured size.", "clean_interface": {"method": "r²SCAN", "surface_cells_of_wire_and_partner": [3, 1], "angle_between_their_shortest_lattice_vectors_deg": 29.9, "wire_strain_percent": 0, "partner_principal_strains_percent": [3.1, 2.8], "wire_thickness_A": 13.6, "partner_thickness_A": 12.1, "wire_atoms_in_a_full_layer": 9, "wire_atoms_added_at_the_interface": 0, "wires_outer_layers": [{"atoms": 9, "spacing_from_the_partners_first_layer_A": 2.05}], "pairs_across_the_interface": {"Mo-N": {"shortest_A": 2.8}, "Mo-Si": {"shortest_A": 2.46, "within_3.18_A": {"pairs_per_nm2": 5.6, "mean_A": 2.51}}, "Si-N": {"shortest_A": 1.77, "within_2.18_A": {"pairs_per_nm2": 7.5, "mean_A": 1.89}}, "Si-Si": {"shortest_A": 2.51, "within_2.66_A": {"pairs_per_nm2": 7.5, "mean_A": 2.57}}}, "work_of_separation_J_m2": 2.25, "work_of_adhesion_against_a_perfect_face_J_m2": 2.25, "work_of_parting_one_layer_within_the_wire_J_m2": 3.57, "found_by": "learned potentials' searches over translations and the number of the wire's formula units, with the lowest forms relaxed in r²SCAN. The orientation and termination were chosen, and the interface was kept sharp."}, "in_the_perfect_crystal": [{"form": "in place of Mo", "r²SCAN": {"site_without_the_guest": {"neighbours": "10 Si at a mean 2.60 Å and 4 Mo at a mean 3.20 Å", "Voronoi_volume_A3": 13.3}, "guest_off_that_site_A": 0.84, "guest_to_neighbours_A": {"Si": [2.08, 2.38, 2.38, 2.38, 2.39]}, "guest_Voronoi_volume_A3": 13.6, "largest_move_of_the_host_A": 0.3, "guest_Bader_charge_e": -1.58}}], "at_the_interface": [{"form": "in place of Mo, 0.7 Å from the plane", "such_places_per_nm2": 1.88, "r²SCAN": {"site_without_the_guest": {"neighbours": "9 Si at a mean 2.63 Å, 2 N at a mean 3.14 Å and 2 Mo at a mean 3.23 Å", "Voronoi_volume_A3": 14.4}, "guest_off_that_site_A": 0.88, "guest_to_neighbours_A": {"Si": [2.12, 2.37, 2.43], "N": [2.86, 2.89, 3.24, 3.3, 3.4]}, "guest_Voronoi_volume_A3": 16.7, "largest_move_of_the_host_A": 0.7, "guest_Bader_charge_e": -1.42, "segregation_energy_eV": -5.18}}, {"form": "in place of Mo, 0.7 Å from the plane (the roomiest site)", "such_places_per_nm2": 1.88, "r²SCAN": {"site_without_the_guest": {"neighbours": "9 Si at a mean 2.63 Å, 5 N at a mean 3.45 Å and 2 Mo at a mean 3.18 Å", "Voronoi_volume_A3": 14.4}, "guest_off_that_site_A": 0.86, "guest_to_neighbours_A": {"Si": [2.11, 2.35, 2.53], "N": [2.84, 2.93, 3.28, 3.29, 3.31]}, "guest_Voronoi_volume_A3": 17.0, "largest_move_of_the_host_A": 0.6, "guest_Bader_charge_e": -1.4, "segregation_energy_eV": -5.05}}, {"form": "in place of Mo, 0.7 Å from the plane (the tightest site)", "such_places_per_nm2": 1.88, "r²SCAN": {"site_without_the_guest": {"neighbours": "9 Si at a mean 2.54 Å and 2 Mo at a mean 3.09 Å", "Voronoi_volume_A3": 13.1}, "guest_off_that_site_A": 0.81, "guest_to_neighbours_A": {"Si": [2.14, 2.31, 2.64], "N": [2.84, 3.08, 3.11, 3.28, 3.3]}, "guest_Voronoi_volume_A3": 16.7, "largest_move_of_the_host_A": 0.68, "guest_Bader_charge_e": -1.39, "segregation_energy_eV": -4.48}}], "lowest_form": {"segregation_energy_eV": {"r²SCAN": -5.18, "PBEsol": -4.46, "RPBE": -4.6}, "agreement": "The methods agree on the sign. In r²SCAN, PBEsol and RPBE the interface binds the guest. They span 0.72 eV, or 14% of the largest."}, "cohesion": {"method": "The cell is parted between its two materials by 13 Å of vacuum, with a dipole correction, and relaxed. The change in the work of separation is the guest's energy on the faces less that in its lowest form at the interface (Rice and Wang's measure), so a positive one strengthens it and a negative one embrittles it. This is ideal brittle parting, with no plasticity, and it matters only as far as the guest gathers there. r²SCAN relaxed 5 of the potential's forms on the faces. The two materials stay joined at the cell's second interface.", "lab_check": "This sort missed its lab check, of the sign of a guest's effect on adhesion. With the guest in the lowest form that counted on either face, r²SCAN (in some cases r²SCAN+rVV10) had the right sign in 12 of 13 cases where it lowers a measured adhesion, and in 6 of 11 where it raises one (3 of 11 before we found values on oxides' faces unsound, and stopped counting them). With the guest kept on the wire's face those were 9 of 13 and 9 of 11. Most of the measurements are loose, and a bare face can be far more reactive than a real one.", "doubts": ["Some of these results are doubtful; see the notes after them."], "with_the_guest_on_the_face_of_the_wire": {"form": "1.6 Å beyond the outermost plane of the face of MoSi2, with one Mo site left empty 3.0 Å away", "r²SCAN": {"site_without_the_guest": {"neighbours": "8 Si at a mean 2.59 Å and 2 Mo at a mean 3.15 Å"}, "guest_off_that_site_A": 3.05, "guest_to_neighbours_A": {"Si": [2.21, 2.21], "Mo": [2.61]}, "largest_move_of_the_host_A": 0.12, "guest_Bader_charge_e": -1.28, "change_in_work_function_eV": 0.48, "segregation_energy_eV": -6.54}, "change_in_work_of_separation_eV_per_guest": {"r²SCAN": -1.36, "PBEsol": -1.49, "RPBE": -1.44}}, "with_the_guest_on_the_face_of_the_other_material": {"form": "1.2 Å beyond the outermost plane of the face of Si3N4, with one Mo site left empty on the other face", "r²SCAN": {"site_without_the_guest": {"neighbours": "8 Si at a mean 2.59 Å and 2 Mo at a mean 3.15 Å"}, "guest_to_neighbours_A": {"N": [1.84], "Si": [2.08]}, "largest_move_of_the_host_A": 0.67, "guest_Bader_charge_e": -0.44, "change_in_work_function_eV": -0.18}}, "notes_on_the_results": {"doubts": ["Relaxed again without the guest, the host of the form on the Si3N4 ends in another form, 0.25 eV below the clean parted cell in r²SCAN. The guest's energies there count from that host. If it takes that form only once the guest has gone, they're too high by as much.", "So its faces are metastable, and the value of a guest that disturbs them is unsure by up to about 0.3 eV.", "The bare Si3N4 is rough and soft. "]}}, "structure": {"about": "The lowest form at the interface, relaxed in r²SCAN, in Å, from the guest outwards. The interface is normal to z.", "cell": [[6.765, 3.918, 0.0], [-6.787, 3.918, 0.0], [-1.081, -1.004, 25.682]], "atoms": "S 0.00 0.00 0.00; Si 0.72 -0.09 1.99; Si 1.81 -1.51 -0.26; Si 1.90 1.49 0.20; Si -0.72 2.59 -0.72; N 1.63 1.34 1.93; N 1.79 -1.46 1.73; Si 0.35 0.60 -2.84; Si -2.89 0.98 -0.12; Si -0.85 -3.09 0.19; N -2.52 1.19 1.66; Si -2.92 -1.39 -0.61; N -0.37 -0.04 3.28; Si -1.84 -0.65 -2.74; N -0.59 -2.79 1.87; Mo 0.38 -1.98 -2.79; Si -2.11 0.23 3.08; Si 2.61 -0.68 -2.67; Si 1.14 -3.16 1.76; Mo 3.80 -0.05 -0.59; Mo -1.89 1.91 -2.78; Si 3.62 -1.06 1.69; Mo 2.63 1.93 -2.75; Si 0.38 3.24 -2.79; N -2.79 -1.40 3.03; Si 2.24 2.29 3.20; Si -1.71 -2.79 3.17; Si 0.68 0.01 4.68; Si -4.13 0.62 -2.72; N 1.74 -1.41 4.57; Mo -0.77 0.01 -5.03; N 1.71 1.45 4.64; N 4.05 -0.31 3.21; N -2.56 1.08 4.56; Si 1.49 -1.30 -4.96; Mo -5.33 -0.07 -0.59; Si 1.50 1.31 -5.01; N -0.73 -2.84 4.62; Si 1.03 -3.04 4.63; Si 4.91 0.63 -2.75; Si -0.75 -2.60 -4.98; Si -0.78 2.60 -4.99; Si 3.51 -1.22 4.59; Si -3.03 -1.32 -4.95; Si -3.03 1.31 -5.01; N -0.32 0.02 6.08; N -5.22 -0.02 3.25; Mo 3.75 -0.01 -4.99; Si -2.08 0.20 6.01; N -2.79 -1.42 6.01; Si -1.74 -2.85 6.04; N 4.01 -0.39 6.04; Mo -5.28 0.01 -4.99; Si 0.34 0.67 -7.26; Mo 0.35 -1.94 -7.21; Si 0.68 -0.01 7.52; Si -1.90 -0.63 -7.28; Si 2.62 -0.63 -7.25; Mo -1.92 1.98 -7.23; Si -4.55 -1.61 6.05; N 1.70 1.44 7.47; N 1.73 -1.43 7.50; Mo 2.61 1.98 -7.22; N -2.56 1.06 7.45; Si 0.35 3.29 -7.26; N -5.28 0.01 6.05; N -0.74 -2.88 7.47; Si 1.02 -3.05 7.49; Si 3.50 -1.24 7.47; Si -4.17 0.67 -7.23; Si 4.86 0.67 -7.21; N -0.32 -0.01 8.94; Si -2.07 0.18 8.89; N -2.78 -1.44 8.93; Mo -0.79 0.04 -9.46; Si -1.73 -2.87 8.91; Si 1.48 -1.26 -9.45; Si 1.47 1.36 -9.51; N 4.00 -0.39 8.89; Si -0.80 -2.58 -9.45; Si -0.82 2.65 -9.50; Si -3.06 1.33 -9.50; Si -4.54 -1.64 8.89; Mo 3.72 0.06 -9.42; Si -3.06 -1.26 -9.59; N -5.26 -0.02 8.90; Si 0.66 -0.06 10.41; N 1.71 1.35 10.26; N -2.59 1.09 10.27; N -0.67 -2.87 10.29; N 1.74 -1.46 10.47; Mo -5.31 0.04 -9.43; Si 1.07 -3.09 10.35; Si 3.48 -1.22 10.34; Mo 0.32 -1.88 -11.55; N -0.38 0.06 11.82; Si 2.65 -0.59 -11.59; Mo -1.91 2.02 -11.63; Si -2.16 0.30 11.76; Si -1.84 -0.58 -11.89; Si 0.51 0.64 -12.07; Si 0.31 3.40 -11.62; N -2.76 -1.45 11.77; Si -1.58 -2.86 11.77; Mo 2.56 2.09 -11.76; N 4.04 -0.26 11.65; Si -4.52 -1.76 11.69; N -5.17 -0.14 11.67; Si -4.39 0.85 -12.26; Si 4.84 0.59 -12.29"}, "run_times": ["relaxations with the learned potential PET-MAD, which propose the guest's sites, 3 runs (81 to 110 atoms): 66 to 328 s each on 16 vCPUs (AMD EPYC, Intel Xeon).", "r²SCAN relaxation, 20 runs (81 to 110 atoms): 67 to 747 s each on 8 vCPUs (AMD EPYC, Intel Xeon).", "r²SCAN single point, with a search for lower electronic states, in the DFT code, 13 runs (81 to 110 atoms): 222 to 1,218 s each on 8 vCPUs (AMD EPYC, Intel Xeon).", "PBEsol stresses of the perfect crystal, for its lattice, in the DFT code (3 atoms): 20 s on 16 vCPUs (AMD EPYC).", "PBEsol single point, with a search for lower electronic states, in the DFT code, 11 runs (81 to 110 atoms): 78 to 535 s each on 8 vCPUs (AMD EPYC, Intel Xeon, Intel Xeon 6975P-C).", "RPBE stresses of the perfect crystal, for its lattice, in the DFT code (3 atoms): 19 s on 16 vCPUs (AMD EPYC).", "RPBE single point, with a search for lower electronic states, in the DFT code, 11 runs (81 to 110 atoms): 99 to 685 s each on 8 vCPUs (AMD EPYC, AMD EPYC 9755, Intel Xeon, Intel Xeon 6975P-C).", "rev-vdW-DF2 stresses of the perfect crystal, for its lattice, in the DFT code (3 atoms): 36 s on 16 vCPUs (Intel Xeon).", "rev-vdW-DF2 single point, with a search for lower electronic states, in the DFT code, 2 runs (81 atoms): 110 to 112 s each on 8 vCPUs (AMD EPYC).", "r²SCAN relaxation (432 atoms): 18 s on one H100.", "r²SCAN single point, with a search for lower electronic states, in the DFT code, 2 runs (432 atoms): 69 to 95 s each on one H100.", "PBEsol single point, with a search for lower electronic states, in the DFT code, 2 runs (432 atoms): 24 to 35 s each on one H100.", "RPBE single point, with a search for lower electronic states, in the DFT code, 2 runs (432 atoms): 24 to 32 s each on one H100.", "rev-vdW-DF2 single point, with a search for lower electronic states, in the DFT code, 2 runs (432 atoms): 26 to 34 s each on one H100."]}